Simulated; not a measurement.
{"formula": "V4FePt5", "space_group": "P4/mmm", "property": "plasma frequency and Fermi velocity", "method": {"name": "r²SCAN", "program": "The DFT code and BoltzTraP2 26.3.1", "known_error": "In our tests on 28 metals, its plasma frequencies missed the measured ones by 13% in the median and were mostly too high, most of all in the magnets Fe and FeSn, at 1.7 and 2.6 times the measured."}, "notes": ["BoltzTraP2 interpolated the bands from 1458 irreducible k-points. The sums over the Fermi surface are at 300 K, without spin–orbit coupling. The plasma frequency is Drude's, unscreened. All electrons are taken to have one mean free path λ, which isn't calculated. Correlations that make electrons heavier are left out.", "These are the figures of the magnetic order that is given, and can change much with that order.", "The remaining notes are on the crystal's structure and ground state.", "r²SCAN puts the magnetic metals Cr, Fe and Co too low in energy beside many of their compounds, so one that has been made can seem unstable, most of all where that element is among its competing phases.", "r²SCAN can give a metal moments that are too large, or that the real one lacks, and can choose the wrong order."], "values": {"plasma_frequency_eV": 4.76, "rms_fermi_velocity_1e5_m_per_s": 4.6, "resistivity_times_mean_free_path_1e-16_ohm_m2": 10.4, "lowest_plasma_frequency_eV": 2.57, "highest_plasma_frequency_eV": 5.54, "resistivity_times_mean_free_path_along_best_axis_1e-16_ohm_m2": 7.74, "resistivity_times_mean_free_path_along_worst_axis_1e-16_ohm_m2": 34.6}, "structure": {"cell": {"a": 2.695, "c": 19.246}, "sites": [["V", "2g", 0, 0, 0.198], ["V", "2g", 0, 0, 0.3993], ["Fe", "1a", 0, 0, 0], ["Pt", "1d", 0.5, 0.5, 0.5], ["Pt", "2h", 0.5, 0.5, 0.1005], ["Pt", "2h", 0.5, 0.5, 0.2988]], "relaxed_in": "r²SCAN", "starting_structure": "a calculated one from the Alexandria database"}, "ground_state": {"method": "r²SCAN", "program": "dft", "energy_above_hull_meV_per_atom": 61, "magnetic_order": "antiferromagnetic"}, "notes_on_the_results": {"notes": ["The plasma frequency is 5.54 eV in the ab plane and 2.57 along c, with a root mean square of 4.76. On their own k-mesh, these sums have 0.57 states per eV and atom at the Fermi level.", "The resistivity times λ is 7.74 × 10⁻¹⁶ Ω m² in the ab plane and 34.6 along c, with a harmonic mean of 10.4."]}, "run_times": {"this_property": ["r²SCAN single point with band energies, 21 runs (20 atoms, 324 k-points, spin-polarised): from 41 s (bands at 49 k-points) to 3.0 min (bands at 160 k-points) on 16 vCPUs (AMD EPYC), summing to 25 min.", "BoltzTraP2, band interpolation and Boltzmann transport, 5 runs (20 atoms, 70 bands): from 9 s (49 irreducible k-points) to 41 s (1,458 irreducible k-points) on 4 vCPUs (AMD EPYC), summing to 1.7 min.", "Together these used 6.9 vCPU-hours."]}}